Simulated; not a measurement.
{"material": "amorphous Ge₄₂Sb₂₄Se₂₃Te₁₁", "nominal_atomic_percent": {"Ge": 42.0, "Sb": 24.0, "Se": 23.0, "Te": 11.0}, "how_its_cells_were_made": "A learned potential (a NEP) cooled 6 melts of about 100 atoms (starting temperature 1200 K) at 0.7 K/ps, under 0.3 GPa, and another, PET-MAD, annealed them. VASP, in r²SCAN+rVV10 without spin, then relaxed each glass's atoms and volume at 0 K. The melts were cooled under a load, which was chosen to bring six trial glasses near their measured densities. So fast a quench leaves more disorder than a real glass has, and the composition may really crystallise or unmix.", "cell": "Number 6 of 6. One cell's values scatter about the glass's.", "atoms_in_the_cell": {"Ge": 42, "Sb": 24, "Se": 23, "Te": 11}, "structure": {"method": "A learned potential's quench, last relaxed in r²SCAN+rVV10 by our DFT code.", "cubic_cell_side_angstrom": 14.175, "positions_angstrom": {"Ge": [[3.2, 12.17, 3.78], [12.54, 7.83, 4.56], [2.27, 2.77, 2.9], [10.44, 2.31, 0.64], [12.69, 5.86, 7.96], [3.59, 3.15, 13.7], [13.34, 12.14, 8.73], [2.56, 5.22, 2.61], [2.11, 8.54, 4.42], [9.31, 13.16, 7.93], [10.85, 4.4, 1.92], [3.33, 10.71, 8.19], [11.98, 8.07, 9.17], [7.35, 4.35, 13.7], [2.76, 5.3, 7.16], [10.69, 4.37, 11.14], [11.98, 9.98, 12.27], [11.86, 11.95, 10.79], [2.51, 13.11, 7.59], [10.17, 6.3, 0.45], [9.05, 12.98, 13.39], [8.79, 2.74, 7.75], [1.38, 8.67, 8.45], [5.26, 7.13, 10.51], [8.34, 1.46, 1.7], [12.22, 10.46, 0.51], [13.02, 7.9, 11.44], [11.63, 13.18, 7.06], [13.52, 2.63, 12.7], [9.7, 10.21, 4.79], [10.02, 4.41, 4.31], [11.15, 6.53, 12.34], [5.82, 13.85, 10.0], [2.5, 11.2, 1.38], [2.7, 2.33, 8.68], [4.95, 12.85, 0.93], [11.49, 11.92, 4.94], [13.3, 4.44, 1.79], [7.75, 6.83, 13.99], [10.18, 11.8, 1.12], [9.8, 2.21, 5.49], [9.68, 11.5, 9.72]], "Sb": [[7.51, 6.23, 8.04], [8.98, 9.72, 2.28], [6.25, 3.61, 7.87], [2.45, 9.01, 12.62], [1.29, 7.06, 10.8], [12.59, 0.72, 0.18], [1.68, 13.49, 11.69], [5.65, 3.0, 12.05], [6.5, 6.69, 2.23], [6.98, 12.72, 6.63], [5.87, 9.49, 2.74], [9.42, 8.87, 9.24], [9.1, 2.74, 12.51], [11.04, 14.16, 12.03], [7.9, 6.06, 4.76], [6.97, 0.33, 13.96], [9.54, 8.74, 12.13], [11.39, 8.25, 1.89], [14.06, 11.76, 2.01], [3.48, 1.69, 5.03], [0.78, 0.31, 9.11], [8.6, 0.24, 4.08], [12.38, 2.55, 10.22], [11.11, 13.6, 2.94]], "Se": [[5.26, 13.31, 3.43], [3.54, 1.58, 1.28], [5.77, 11.6, 8.74], [0.42, 6.29, 2.61], [3.19, 8.91, 2.16], [4.34, 0.54, 7.86], [9.15, 0.96, 9.3], [10.05, 4.7, 8.73], [13.53, 10.72, 4.35], [4.98, 8.91, 12.05], [13.22, 9.61, 7.82], [1.78, 13.69, 5.23], [10.31, 8.07, 5.66], [14.1, 2.38, 2.71], [14.05, 4.36, 9.25], [1.67, 3.01, 6.41], [4.23, 13.36, 11.86], [7.12, 3.51, 1.85], [7.74, 10.29, 6.14], [7.46, 6.24, 10.75], [6.11, 10.67, 0.47], [13.73, 4.81, 13.64], [0.69, 6.78, 6.85]], "Te": [[6.32, 3.52, 5.04], [5.04, 7.82, 7.99], [7.75, 11.73, 11.49], [3.83, 5.03, 10.87], [3.95, 10.29, 5.53], [12.35, 5.09, 5.37], [1.34, 10.8, 10.76], [1.82, 2.47, 11.91], [3.77, 6.32, 4.72], [12.21, 1.47, 6.31], [3.58, 5.68, 0.25]]}}, "density": {"method": "The volume that VASP's r²SCAN+rVV10 gave after the learned potential's quench.", "known_error": "It was about 4% under the measured density in 32 chalcogenide glasses and films.", "g_per_cm3": 5.36}, "thermal_conductivity": {"method": "Calculated by the harmonic theory of Allen and Feldman, in r²SCAN+rVV10 without spin, by our plane-wave PAW DFT code. That relaxed the cell's atoms again at its volume, to 0.003 eV/Å, and found its force constants by perturbation theory, at 300 eV and Γ. They were interpolated to 4×4×4 wavevectors. The long-ranged forces of the Born charges are left out in this cell, where the filled and empty levels at that k-point, which may be a defect's, lie within 0.5 eV, and the levels there are smeared by 0.05 eV. A mode's diffusivity sums its couplings to the others by the heat flux, and we gave that sum's delta function a Gaussian's standard deviation of 0.39 meV, which is four spacings of the lower half of the modes. The modes have Bose–Einstein statistics, and the structure is frozen at every temperature. Anharmonicity, the long free paths of sound waves, any electrons' heat and a film's interfaces are left out.", "known_error": "It usually reads low, and it failed its check on changes. For about 35 chalcogenide glasses and films at room temperature, it gave a median of about 0.75 of the measured value, and 0.6 to 1.15 for eight in ten. Most bulk selenides read about 0.7, as did Ge₂Sb₂Te₅, the best-measured film, while one laboratory's films and two Te-rich glasses mostly read high. It followed the changes among bulk Ge–Ga–Se glasses, but among like tellurides it did worse than assuming none. Other temperatures are unchecked, and many such glasses soften or crystallise below 600 K.", "at_300_k_w_per_m_k": 0.186, "along_x_y_and_z_at_300_k_w_per_m_k": [0.164, 0.204, 0.19], "by_temperature_w_per_m_k": {"100 K": 0.17, "150 K": 0.179, "200 K": 0.183, "250 K": 0.185, "300 K": 0.186, "400 K": 0.187, "500 K": 0.188, "600 K": 0.188}}, "run_times": ["r²SCAN+rVV10 relaxation, perturbation theory and Allen–Feldman sums in our DFT code (100 atoms): 1,171 s on 16 vCPUs (AMD EPYC)."]}